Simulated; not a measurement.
{"formula": "Ti2Cu2AuZn2", "space_group": "R-3m", "property": "electric field gradients and quadrupole couplings", "method": {"name": "r²SCAN", "program": "dft", "known_error": "These runs use the DFT code's usual PAW data, as the ground state did."}, "notes": ["The gradients are for atoms at rest. Vzz is the tensor's principal value of largest size. A coupling is the size of eQVzz/h, for the isotope's tabulated quadrupole moment Q (Stone, IAEA, INDC(NDS)-0833, 2021).", "Spin–orbit coupling is left out, which can move the gradients at and beside Au. In our tests it moved some heavy elements' by next to nothing, and Bi's in Bi₂Se₃ by over half.", "The gradients are those of the magnetic state, whose order, uneven filling of the orbitals or slight distortion can give a site a gradient or an asymmetry that the structure's symmetry forbids. Where it makes a site's atoms differ, the largest is given. An NQR line leaves out the hyperfine field of that order, which would split it.", "The remaining notes are on the crystal's structure and ground state.", "r²SCAN can give a metal moments that are too large, or that the real one lacks, and can choose the wrong order."], "caution": "Some of these results are doubtful; see the notes after them.", "structure": {"cell": {"a": 4.3, "c": 18.699}, "sites": [["Ti", "6c", 0, 0, 0.4332], ["Cu", "6c", 0, 0, 0.1536], ["Au", "3a", 0, 0, 0], ["Zn", "6c", 0, 0, 0.286]], "relaxed_in": "r²SCAN", "starting_structure": "a calculated one from the Alexandria database"}, "values": {"sites": {"Ti": {"Vzz_1e21_V_per_m2": -0.84, "asymmetry": 0.39, "isotope": "49Ti", "quadrupole_coupling_size_MHz": 4.99, "highest_NQR_line_MHz": 1.05}, "Cu": {"Vzz_1e21_V_per_m2": 1.22, "asymmetry": 0.2, "isotope": "63Cu", "quadrupole_coupling_size_MHz": 6.49, "highest_NQR_line_MHz": 3.27}, "Au": {"Vzz_1e21_V_per_m2": 2.17, "asymmetry": 0.42, "Vzz_axis": "along c (towards a neighbouring Cu)", "isotope": "197Au", "quadrupole_coupling_size_MHz": 28.8, "highest_NQR_line_MHz": 14.8}, "Zn": {"Vzz_1e21_V_per_m2": 0.91, "asymmetry": 0.02, "isotope": "67Zn", "quadrupole_coupling_size_MHz": 2.68, "highest_NQR_line_MHz": 0.804}}}, "ground_state": {"method": "r²SCAN", "program": "dft", "energy_above_hull_meV_per_atom": 84, "magnetic_order": "antiferromagnetic"}, "notes_on_the_results": {"notes": ["At Au, a coarser mesh of k-points changes the gradient by 5%.", "By Löwdin's projections in the DFT code, Au's d orbitals hold 9.69 electrons, and dxy + dx²−y² − (dxz + dyz)/2 − dz² is −0.01, with z along the axis of Vzz. These counts move charge from anions to cations, so they compare only between sites with like neighbours, and to about 0.03 electron. A positive imbalance makes Vzz more positive, but uneven p orbitals, which aren't counted, often outweigh it.", "The gradient at Au is less sure than the known error says. Those of linear gold(I) were 11 to 38% too small, and those of square-planar gold(III) up to 1.9 mm/s off, most of all where the measured one is near zero.", "At Ti, Cu and Zn, a coarser mesh of k-points may change the gradient by up to a quarter, or by 0.04 × 10²¹ V/m² where it is small.", "The remaining notes are on the crystal's structure and ground state.", "In its magnetic order, a distortion strains the crystal by up to 0.3%, which is averaged out in the structure that is given."]}, "run_times": {"this_property": ["r²SCAN single point with electric field gradients (14 atoms, 960 k-points, spin-polarised): 4.6 min on 16 vCPUs (Intel Xeon).", "r²SCAN single point with electric field gradients on a coarser k-mesh as a check (14 atoms, 480 k-points, spin-polarised): 2.2 min on 16 vCPUs (Intel Xeon).", "r²SCAN single point (14 atoms, 800 k-points, spin-polarised): 2.4 min on 16 vCPUs (Intel Xeon).", "Together these used 2.5 vCPU-hours."]}}